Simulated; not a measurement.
{"formula": "LaNiRh4Sn2", "space_group": "R-3m", "property": "magnetocrystalline anisotropy and orbital moments", "method": {"name": "r²SCAN with spin–orbit coupling, in the projected form, by second variation, summed by tetrahedra", "program": "dft", "known_error": "On 20 ferromagnetic metals in our tests, given their measured structures and orders, it had the measured easy direction for 16 and the anisotropy constant within a factor of two for 10, but another order can reverse its sign. r²SCAN has no unique form for spins that can tilt. On 60 random magnets with small cells, in the DFT code but with smearing, older PAW data and coarser k-meshes, the spin–orbit part in its multicollinear form, which we trust less, differed from the projected form's by a median of 21%, and had the other sign for 6. In the projected form, second variation came within 10% of self-consistent runs for 56 of the 58 of those that had both."}, "notes": ["The anisotropy is for 0 K, and includes the dipolar energy. We haven't tested the orbital moments against measurements.", "An element's sites are numbered as they come in the structure.", "The remaining notes are on the crystal's structure and ground state.", "r²SCAN can give a metal moments that are too large, or that the real one lacks, and can choose the wrong order."], "structure": {"cell": {"a": 4.396, "c": 25.546}, "sites": [["La", "3a", 0, 0, 0], ["Ni", "3b", 0, 0, 0.5], ["Rh", "6c", 0, 0, 0.1321], ["Rh", "6c", 0, 0, 0.4026], ["Sn", "6c", 0, 0, 0.2366]], "relaxed_in": "r²SCAN", "starting_structure": "a calculated one from the Alexandria database"}, "values": {"anisotropy_constant_MJ_per_m3": -0.17, "anisotropy_energy_meV_per_magnetic_atom": -0.15, "easy_plane_at_right_angles_to": "c", "direction_is_clear_of_the_k_point_error": true, "orbital_moments_μB": {"spins along c": {"Ni": 0.05, "Rh1": 0.014, "Rh2": -0.001}, "spins along a": {"Ni": 0.064, "Rh1": 0.008, "Rh2": 0.004}}}, "ground_state": {"method": "r²SCAN", "program": "dft", "energy_above_hull_meV_per_atom": 64, "magnetic_order": "antiferromagnetic"}, "notes_on_the_results": {"notes": ["In the calculated order, spins are parallel out to 8.79 Å, and opposed in all of the Ni–Ni pairs at 8.89 Å and in all at 9.91 Å. The real crystal's pattern can be another.", "Spin–orbit coupling is added to the collinear state by second variation. In r²SCAN the spin moments within atomic spheres are Ni ±0.89, Rh1 ±0.16, Rh2 ±0.04 μB.", "The spins lie in the plane at right angles to c. Along c they cost 0.155 meV per magnetic atom more, so K = −0.174 MJ/m³, to within about 0.015 from the k-points and how they are summed.", "In meV per magnetic atom, the energy along a less that along c is made of −0.143 from spin–orbit coupling in second variation with smearing, −0.004 from removing the smearing and −0.007 from the dipolar fields between the atoms (without a sample's shape). Half the change in each element's spin–orbit energy is La +0.010, Ni +0.121, Rh −0.323, Sn +0.031. That splits what two elements cause together equally between them, and would add up to the first part if second order were exact.", "Orbital moments are means over a site's atoms, projected on orthogonalised (Löwdin) atomic orbitals, in second variation, and positive where parallel to the atom's spin.", "The dipolar part is summed over the spin density of the run without spin–orbit coupling. It leaves out each atom's field on itself, taking an atom to be all the points that lie nearest to it.", "In its projected form, r²SCAN sees the spin density only along the direction that is being tested, so a tilt of the spins away from that direction has no exchange field.", "The finest k-mesh has 1,352 points. The directions' energies are summed on it by tetrahedra, which have no smearing but converge more slowly with the k-mesh. The density, the spin and orbital moments and the elements' shares have a Gaussian smearing of 0.1 eV. The PAW data and the cutoff, of 528 eV, are the defaults of the DFT code."]}, "run_times": {"this_property": ["r²SCAN single point (16 atoms, 169 k-points, spin-polarised): 24 s on 4 vCPUs (Intel Xeon).", "NumPy and SciPy, dipolar sum over the spin density: 6 s on 4 vCPUs (Intel Xeon).", "r²SCAN single point with force-theorem magnetic anisotropy, continued from the converged state, 2 runs (16 atoms, 169 k-points, spin-polarised): 2.0 min and 5.8 min (1,352-point k-mesh for the non-self-consistent bands) on 4 vCPUs (Intel Xeon).", "Together these used 33 vCPU-minutes."]}}